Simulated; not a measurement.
{"formula": "SrLa2S2F4", "space_group": "I4/mmm", "property": "infrared spectrum", "method": {"name": "r²SCAN, from the harmonic vibrations at Γ and the Born charges", "program": "dft", "known_error": "In our tests of r²SCAN on 200 measured infrared and Raman lines of 41 crystals, half of the frequencies were within 1.6% and nine in ten within 7%, soft ones worst, but no intensity was compared with a measurement."}, "notes": ["By symmetry, the optical modes are 3A1g + B1g + 4Eg, seen in Raman spectra alone; 3A2u + 4Eu, seen in infrared spectra alone; and B2u, seen in neither.", "Only a few kinds of bond are examined in naming a mode's motion, so it may also stretch others.", "The lines are at their harmonic, transverse frequencies. Stability away from Γ wasn't calculated. Intensities are areas, averaged over directions and for a mole of the formula as it's written. A relative one has the largest as 100, and is null where symmetry forbids the line. Brackets give the direction of the field that is absorbed. Only the main shares of the kinetic energy are given.", "The remaining notes are on the crystal's structure and ground state.", "The gap in r²SCAN is typically 20 to 30% too narrow, by our tests."], "values": {"infrared_active_lines": 7, "strongest_line_cm-1": 190, "its_intensity_km_per_mol": 1822, "total_intensity_km_per_mol": 3402, "highest_polar_longitudinal_frequency_cm-1": 393, "lines": [{"frequency_cm-1": 73, "symmetry": "Eg", "relative_intensity": null, "raman_active": true, "kinetic_energy": "La 88%"}, {"frequency_cm-1": 101, "symmetry": "Eu (⊥ c)", "relative_intensity": 3, "raman_active": false, "kinetic_energy": "Sr 54%, La 27%, F 15%"}, {"frequency_cm-1": 139, "symmetry": "A1g", "relative_intensity": null, "raman_active": true, "kinetic_energy": "La 91%"}, {"frequency_cm-1": 162, "symmetry": "Eg", "relative_intensity": null, "raman_active": true, "kinetic_energy": "F 93%", "motion": "stretches La–F"}, {"frequency_cm-1": 166, "symmetry": "A2u (∥ c)", "relative_intensity": 4, "raman_active": false, "kinetic_energy": "Sr 73%, S 15%"}, {"frequency_cm-1": 185, "symmetry": "Eu (⊥ c)", "relative_intensity": 18, "raman_active": false, "kinetic_energy": "S 60%, F 27%"}, {"frequency_cm-1": 190, "symmetry": "Eu (⊥ c)", "relative_intensity": 100, "raman_active": false, "kinetic_energy": "F 51%, S 22%, Sr 18%", "motion": "stretches La–F"}, {"frequency_cm-1": 203, "symmetry": "A2u (∥ c)", "relative_intensity": 48, "raman_active": false, "kinetic_energy": "F 45%, La 31%, S 24%", "motion": "stretches La–F"}, {"frequency_cm-1": 207, "symmetry": "B2u", "relative_intensity": null, "raman_active": false, "kinetic_energy": "F 100%", "motion": "stretches La–F and Sr–F"}, {"frequency_cm-1": 218, "symmetry": "Eg", "relative_intensity": null, "raman_active": true, "kinetic_energy": "S 94%"}, {"frequency_cm-1": 253, "symmetry": "A1g", "relative_intensity": null, "raman_active": true, "kinetic_energy": "S 98%"}, {"frequency_cm-1": 273, "symmetry": "B1g", "relative_intensity": null, "raman_active": true, "kinetic_energy": "F 100%", "motion": "stretches La–F and Sr–F"}, {"frequency_cm-1": 304, "symmetry": "Eu (⊥ c)", "relative_intensity": 6, "raman_active": false, "kinetic_energy": "F 92%", "motion": "stretches Sr–F"}, {"frequency_cm-1": 305, "symmetry": "Eg", "relative_intensity": null, "raman_active": true, "kinetic_energy": "F 98%", "motion": "stretches Sr–F"}, {"frequency_cm-1": 321, "symmetry": "A2u (∥ c)", "relative_intensity": 7, "raman_active": false, "kinetic_energy": "S 48%, F 39%"}, {"frequency_cm-1": 380, "symmetry": "A1g", "relative_intensity": null, "raman_active": true, "kinetic_energy": "F 92%", "motion": "stretches La–F and Sr–F"}]}, "structure": {"cell": {"a": 4.062, "c": 19.747}, "sites": [["Sr", "2a", 0, 0, 0], ["La", "4e", 0, 0, 0.345], ["S", "4e", 0, 0, 0.1966], ["F", "8g", 0, 0.5, 0.0726]], "relaxed_in": "r²SCAN", "starting_structure": "a calculated one, made by putting other elements into a structure from the Materials Project or the Crystallography Open Database and relaxing it with the learned potential PET-OMat"}, "ground_state": {"method": "r²SCAN", "program": "dft", "energy_above_hull_meV_per_atom": 1, "magnetic_order": "none"}, "notes_on_the_results": {"notes": ["The Born charges, as means over directions and each element's atoms, are 2.85 for Sr, 3.86 for La, −2.30 for S and −1.49 for F. A line's dipole needn't follow from the mean Born charges, since their principal values run from 2.34 to 3.87 for Sr and from −2.81 to −1.28 for S."]}, "run_times": {"this_property": ["r²SCAN DFPT Γ-point phonons, permittivity and Born charges with their ground state (9 atoms, 100 k-points, further k-points of its own for the field's response): 20 s on 16 vCPUs (AMD EPYC)."]}}